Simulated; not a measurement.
{"formula": "RuSi", "space_group": "Pm-3m", "property": "dilute substitutional solute", "of": {"solute": "Sb"}, "method": {"name": "r²SCAN supercell, relaxed in a fixed cell and corrected for its strain", "program": "dft", "known_error": "In pure non-magnetic metals, plain r²SCAN missed 22 measured heats of solution by 0.13 eV on average and up to 0.5, 32 changes of volume by 0.6 Å³ and up to 3.8, with transition metals' the worst, and 18 bindings with a vacancy by 0.07 eV and up to 0.2, and all three heats at saturation were 0.3 to 0.7 eV too high; no compound was checked."}, "notes": ["One atom of Sb took the place of one of Si or Ru in a supercell of 64 atoms that repeats every 10.1 Å, and the atoms were relaxed in the fixed cell. Each of two unlike sites was calculated.", "The remaining notes are on the crystal's structure and ground state.", "A real form can lie above another if it is made at high pressure or temperature. DFT can also misrank two forms, as r²SCAN puts rutile above anatase, and hcp Co above bcc."], "caution": "Some of these results are doubtful; see the notes after them.", "values": {"replaces": "Si", "heat_of_solution_from_its_element_eV": 1.74, "chemical_potential_of_the_replaced_atom_for_that_heat_from_its_element_eV": -1.3, "heat_of_solution_at_saturation_eV": 2.17, "change_of_volume_Å3_per_solute_atom": 10.3, "strongest_binding_with_a_neighbouring_vacancy_that_is_not_rare_at_that_chemical_potential_eV": null}, "structure": {"cell": {"a": 2.913}, "sites": [["Ru", "1a", 0, 0, 0], ["Si", "1b", 0.5, 0.5, 0.5]], "relaxed_in": "r²SCAN", "starting_structure": "a calculated one from the Materials Project"}, "ground_state": {"method": "r²SCAN", "program": "dft", "energy_above_hull_meV_per_atom": 10, "magnetic_order": "none"}, "notes_on_the_results": {"notes": ["With a lone vacancy of Si, a check fails. It seems to shift the Fermi level of so small a supercell, which can make its energy far too high. So any figure below for the binding energy is only as calculated, and doesn't count as a value.", "Its heat of solution on Si is 1.74 eV, counted from rhombohedral Sb (space group R-3m). That is for the growth of the host that favours the solute most, with a chemical potential, counted from the element at 0 K, of −1.30 eV for Si, in equilibrium with elemental Ru. The heat would be 6.54 eV on Ru, in the growth that favours each. So those differences needn't be site preferences. The Sb prefers the site of Si to that of Ru by 5.58 eV where the host is grown poorest in Si, and the site of Si to that of Ru by 4.02 eV where it is poorest in Ru. At saturation the heat on Si is 2.17 eV, with chemical potentials, counted from the elements at 0 K, of −0.43 eV for Sb and −1.30 eV for Si, in equilibrium with elemental Ru and solid RuSb₂ from the Materials Project. The higher the heat at saturation, the less dissolves.", "With the Sb on Si, relaxing moves the nearest atoms: 8 Ru by 0.07 Å outwards; 6 Si by 0.06 Å outwards. The Sb stays on the site, and as nearest neighbours has 8 Ru at 2.59 Å and 6 Si at 2.98 Å. By the cell's stress and the host's bulk modulus, each atom of Sb would swell the crystal by 10.3 Å³, or 83% of a mean atom's volume. For the fixed cell's strain, 0.08 eV has been taken off its energy there. For a large misfit, larger cells changed the heats by up to 0.2 eV in our three tests, and may change them by more. This state has no moments, and no run started with one on the solute.", "On Ru the Sb would change the volume by +13.9 Å³, and has 8 Si at 2.67 Å and 6 Ru at 2.93 Å.", "Its binding energy with a vacancy of Si at 2.91 Å is 0.61 eV, so they attract. There the Sb, which is on Si, moves 0.12 Å towards the empty site. With other neighbours it is 0.74 eV for Ru at 2.52 Å. Each is counted from the solute and the vacancy in cells of their own, with every cell corrected for its strain. A lone vacancy takes −0.85 eV on Si and 2.07 eV on Ru, in the growth for which the heat of solution is given. A kind that takes over 0.3 eV more than the cheapest is rare, and its binding doesn't count.", "No site between the atoms was calculated. Each cell was relaxed again after the Sb, or a lone vacancy's neighbour, had been pushed 0.3 Å off its place, so that no symmetry could hold it. That gained no more than 0.02 eV. A lower form may still have been missed. Zero-point motion and the entropy of vibrations are left out.", "The remaining notes are on the crystal's structure and ground state.", "The crystal lies 10 meV per atom above another structure of this formula, one from the Materials Project in space group P2_13."]}, "run_times": {"this_property": ["Choice of a supercell: 3 s on 16 vCPUs (AMD EPYC).", "r²SCAN single point, 3 runs (2 atoms, 6,912 k-points): 5 to 6 s each on 4 vCPUs (AMD EPYC), summing to 16 s.", "r²SCAN single point, 12 runs: from 24 s (64 atoms, 3×3×3 k-mesh, spin-polarised) to 2.4 min (63 atoms, 6×6×6 k-mesh) on 16 vCPUs (AMD EPYC), summing to 11 min.", "r²SCAN relaxation in a fixed cell, 18 runs (3×3×3 k-mesh): from 16 s (64 atoms, 4 steps) to 1.8 min (64 atoms, 5 steps) on 16 vCPUs (AMD EPYC), summing to 15 min.", "Together these used 6.8 vCPU-hours.", "Its runs, timed or not, include those on the perfect crystal, but not any shared ones behind its elements' energies and its competing phases."]}}